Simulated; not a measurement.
{"property": "migration barrier of a dopant or an impurity", "host": "HfZrO4", "host_structure": "ordered ferroelectric", "guest": "Ag", "defect": "interstitial Ag", "charge": 1, "unpaired_electrons": 0, "choice_of_charge": "A rough first look in r²SCAN tried the charges +2, +1 and 0. This one was taken as the lowest of those over part of the gap. It needn't be the stable one at a given Fermi level.", "definition": "The highest point of the lowest path that was found on which the guest can travel without end in at least one direction, counted from the defect's lowest form (a form is a relaxed local minimum), at a fixed charge and spin. As for diffusion in equilibrium, the path needn't pass through that form, though a guest that starts there has to get out of it first. The guest may take a host atom's site while that atom stays beside it (within 3.3 Å for the lowest form, unless the path has a lower one, and about 4.7 Å on the way, or 0.3 Å more in the larger cell). It leaves out the energy to form the defect, and any trapping at others.", "method": "Plane-wave PAW DFT in our DFT code, on the host's r²SCAN lattice, with the supercell fixed and all atoms free. Forms were relaxed from many starts and joined by climbing-image elastic bands, in r²SCAN at 420 eV, in 96 sites with one mean-value k-point. The search then went on from its low forms and hops in 240 sites with the Γ point. In all it took 119 relaxations and 65 bands in r²SCAN. r²SCAN's barrier is from single points on the deciding structures, at 520 eV with one mean-value k-point. HSE06's adds to each of those the change from r²SCAN to HSE06 in the 96-site cell, where both relaxed the forms and the bands. HSE06 had no search of its own. The barrier has no spin polarisation. Single points at 420 eV, with the searches' k-points, then tested the lowest form and the highest saddle against r²SCAN's triplet and, if that lay under 2.5 eV above, against a start with opposite spins. Warnings about magnetism can come from those. A charged cell has a uniform background, and no correction, which would nearly cancel in a barrier. There is no zero-point, thermal, spin–orbit or added dispersion term.", "known_errors": "Against measured barriers of interstitials, r²SCAN missed 13 in covalent semiconductors, mostly silicon, by 0.11 eV on average (at worst 0.75 too low); 5 of H, Li and He in TiO₂, SnO₂ and In₂O₃ by 0.42 eV on average (at worst 1.15 too low); and 10 loosely measured ones, most in nitrides, by 0.43 eV on average (at worst 1.15 too low). HSE06 did about as well. None was of a halogen or in HfO₂, ZrO₂ or Al₂O₃, and a measured barrier can include trapping or be along a harder direction. The search can miss a lower form or path. A second one, with other random starts and twice the effort, moved 3 of 97 barriers by over 0.1 eV. VASP, on the same structures, came within 0.02 eV of 18 r²SCAN barriers of closed-shell defects in hosts with a gap, on average, and 0.11 at worst.", "migration_barrier_eV": {"r2SCAN": 1.24, "HSE06": 1.22}, "r2SCAN_barrier_is_for_travel": "along [1 0 0]", "directions": {"about": "These are r²SCAN's as relaxed, and those by extent count from form A. Directions and planes are in the conventional cell, and stand for their equivalents, which together may span more dimensions than one path does. All but the lowest had a lighter search, and so are upper bounds.", "r2SCAN_barriers_by_extent_of_travel_eV": {"along [1 0 0]": 1.24, "within the (0 1 0) plane": 1.3, "in all three dimensions": 2.34}}, "path": {"about": "Structures and energies here are r²SCAN's as relaxed, before the final single points, and energies count from form A. A letter stands for all of a form's copies by symmetry, and a hop may be taken either way. Up to five of the lowest forms are listed, with those on the path. Other atoms than those named may lie well off their sites.", "forms": {"A": {"r2SCAN_energy_eV": 0.0, "is": "Ag between the sites. Nearest to the guest are 6 O at 2.10 to 2.58 Å and 1 Hf at 2.55 Å."}, "B": {"r2SCAN_energy_eV": 0.0, "is": "Ag between the sites. Nearest to the guest are 6 O at 2.10 to 2.50 Å and 1 Zr at 2.58 Å."}, "C": {"r2SCAN_energy_eV": 0.08, "is": "Ag between the sites. Nearest to the guest are 7 O at 2.13 to 2.64 Å and 1 Zr at 2.59 Å."}, "D": {"r2SCAN_energy_eV": 1.72, "is": "Ag between the sites, with a displaced Hf atom 2.7 Å from it. Nearest to the guest are 4 O at 2.08 to 2.28 Å."}}, "hops": [{"hop": 1, "between": ["B", "A"], "largest_moves": "Ag by 3.2 Å", "r2SCAN_energies_along_it_eV": [0.0, 0.12, 0.75, 1.24, 0.99, 0.7, 0.33, 0.05, 0.0], "is_the_highest": true}, {"hop": 2, "between": ["B", "A"], "largest_moves": "Ag by 3.1 Å", "r2SCAN_energies_along_it_eV": [0.0, 0.16, 0.57, 0.92, 1.14, 0.87, 0.31, 0.03, 0.0]}], "a_sequence_of_hops_that_repeats": [1, 2], "at_the_highest_saddle": "Nearest to the guest are 2 O at 2.00 to 2.01 Å, 1 O at 2.21 Å and 1 Zr at 2.43 Å."}, "r2SCAN_as_relaxed_by_sites_in_the_supercell_eV": {"96": 1.22, "240": 1.24, "96, for the larger cell's form and saddle": 1.21}, "structures": {"about": "The cells are the host's r²SCAN ones. The atoms are those within 4.5 Å of the guest, in Å from it, as r²SCAN relaxed them. The saddle needn't lie beside the lowest form.", "space_group": "Pc (7)", "conventional_cell_ang": [[5.079, 0.0, 0.0], [0.0, 5.051, 0.0], [-0.016, 0.0, 5.266]], "supercell_ang": [[10.173, -10.103, -5.266], [-10.173, -10.103, 5.266], [-5.046, -10.103, -10.531]], "lowest_form": ["Ag 0.00 0.00 0.00", "O -1.45 0.83 1.28", "O 0.70 -1.62 -1.23", "O 1.76 1.32 -0.23", "O -1.16 1.35 -1.53", "O -1.80 -1.40 -0.80", "Hf 2.40 -0.38 0.78", "O 0.90 -1.80 1.62", "Zr -0.60 2.55 0.32", "Zr -0.51 -0.44 -2.57", "O 1.36 0.62 2.36", "Zr -0.44 -2.85 0.24", "Zr -0.47 -0.40 2.96", "O -1.72 -1.71 1.84", "Hf -3.09 -0.42 0.62", "O 1.34 0.60 -2.93", "O 3.31 -1.41 -0.75", "Hf 2.09 2.28 -2.05", "O 0.77 3.30 1.66", "O 0.77 3.63 -0.97", "O -3.75 1.27 -0.31", "O 1.36 -3.83 -0.31", "Hf 2.10 -2.82 -2.08", "O -1.21 1.29 3.78", "O 0.80 -1.75 -3.75", "O -1.81 3.74 -0.80", "O -1.79 3.38 1.88", "O -1.24 -3.79 -1.52", "Hf -3.03 2.28 -2.04", "O -1.77 -1.83 -3.48", "O 4.11 0.58 1.18", "O 3.44 -1.76 1.95", "O -1.22 0.58 -4.22", "Hf 2.05 2.31 3.26", "O 3.99 1.34 -1.57"], "highest_saddle": ["Ag 0.00 0.00 0.00", "O 0.66 -1.63 -0.94", "O -0.53 1.87 0.51", "O 0.22 -0.74 2.07", "Zr 1.40 0.30 -1.97", "Hf -1.76 0.48 1.73", "O -2.17 -1.26 0.59", "O 2.24 1.41 -0.26", "Zr 1.07 -2.41 1.16", "O -2.16 -0.63 -2.05", "Hf -1.50 -2.36 -1.22", "O -0.14 1.75 -2.54", "O -2.82 1.39 -0.08", "O 2.87 -1.30 0.54", "Zr 1.13 2.90 1.16", "Hf -1.47 2.78 -1.15", "O -0.36 1.60 2.92", "O 0.34 -0.63 -3.42", "O -0.25 -3.68 0.08", "O 2.25 1.71 2.46", "Hf 3.55 0.39 1.43", "O 0.34 3.79 -0.69", "O 3.15 -0.64 -2.19", "Zr 1.01 0.35 3.82", "O -2.36 -0.63 3.30", "Hf -1.48 0.41 -3.80", "O 2.47 1.73 -2.95", "O -2.72 1.77 -2.73", "O -0.26 -3.33 -2.62", "O 2.85 -0.64 3.17", "Zr -4.03 0.40 -1.49", "O -0.24 -3.34 2.74", "O -2.90 1.88 2.62", "O 2.33 -3.75 -0.09", "Hf 3.58 -2.37 -1.15"]}, "warnings_in_any_run_including_those_set_aside": {"cutoff_below_recommended": "The cutoff of 420 eV is below the recommended 500 eV.", "changed_orbitals": "An atom's p, d or f electrons moved to other orbitals or atoms between two SCF runs.", "barrier_in_doubt": "The path is highest at an end point, so it has no barrier, to the accuracy of force_tolerance.", "neb_end_point": "The first end point is at least 0.049 eV higher than another geometry on the same side of the energy maximum, so the barrier from this end point is underestimated."}, "run_times": ["a first look at one charge, with several r²SCAN relaxations side by side, in our DFT code (97 atoms): 438 s on 16 vCPUs (AMD EPYC).", "a stretch of the search, which is many r²SCAN relaxations and elastic bands, in our DFT code, 3 runs (97 to 241 atoms): 5,519 to 6,572 s each on 16 vCPUs (AMD EPYC).", "r²SCAN single point, in our DFT code, 2 runs (97 atoms): 31 to 34 s each on 16 vCPUs (AMD EPYC).", "r²SCAN single point, at the higher cutoff and on the finer mesh, in our DFT code, 6 runs (241 atoms): 100 to 112 s each on 16 vCPUs (AMD EPYC).", "relaxations in r²SCAN and then in HSE06, in our DFT code, 2 runs (97 atoms): 131 to 164 s each on 16 vCPUs (AMD EPYC).", "elastic bands in r²SCAN and then in HSE06, with their ends' relaxations, in our DFT code, 4 runs (97 atoms): 675 to 863 s each on 16 vCPUs (AMD EPYC).", "HSE06 single point, in our DFT code (97 atoms): 92 s on 16 vCPUs (AMD EPYC).", "r²SCAN single points that test a closed shell against spin-polarised states, in our DFT code, 3 runs (97 to 241 atoms): 74 to 233 s each on 16 vCPUs (AMD EPYC)."]}